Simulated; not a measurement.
{"formula": "Ni2TaAl", "space_group": "Fm-3m", "property": "relaxed structure and ground state", "method": {"name": "MS2", "program": "VASP 6.6.1", "in_general": "The crystal is relaxed with density functional theory in VASP, a plane-wave PAW code, using MS2, a meta-GGA functional, with spin. DFT starts from a learned potential's guess (PET-MAD or PET-OMat) where that lies near the starting structure, and from the starting structure too where the guess goes far. A few collinear magnetic orders are tried wherever a moment survives, and the relaxation keeps the starting symmetry unless such an order lowers it. All this is at 0 K, for perfectly ordered crystals, without zero-point energy, spin–orbit coupling, a Hubbard U or long-range dispersion forces. VASP gives the energies, forces and stresses, and our own optimiser moves the atoms and the cell, with the stress corrected for the finite cutoff. In our tests, runs on one structure settled in states up to 0.17 eV per atom apart, and volumes were up to 8% too small."}, "structure": {"cell": {"a": 5.918}, "sites": [["Ni", "8c", 0.25, 0.25, 0.25], ["Ta", "4a", 0, 0, 0], ["Al", "4b", 0.5, 0.5, 0.5]], "relaxed_in": "MS2", "starting_structure": "a calculated one from the Materials Project", "before_relaxation": {"space_group": "Fm-3m", "cell": {"a": 5.935}, "sites": [["Ni", "8c", 0.25, 0.25, 0.25], ["Ta", "4a", 0, 0, 0], ["Al", "4b", 0.5, 0.5, 0.5]]}}, "values": {"volume_Å3_per_atom": 12.95, "density_g_per_cm3": 10.42, "formation_energy_eV_per_atom": -0.43, "band_gap_eV": 0.0, "magnetic_order": "none"}, "notes_on_the_results": {"notes": ["Relaxed Ni₂TaAl: space group Fm-3m, 4 atoms in the primitive cell, 12.95 Å³ per atom, 10.42 g/cm³", "Neighbours: Ni has 4 Ta at 2.56 Å, 4 Al at 2.56 Å and 6 Ni at 2.96 Å. Ta has 8 Ni at 2.56 Å and 6 Al at 2.96 Å. Al has 8 Ni at 2.56 Å and 6 Ta at 2.96 Å.", "Formation energy: −0.430 eV per atom, from ferromagnetic fcc Ni (space group Fm-3m), bcc Ta (space group Im-3m) and fcc Al (space group Fm-3m).", "Magnetism: no moments. No lower state came from starting with parallel spins.", "Band gap (MS2): none, so it is a metal. The density of states at the Fermi level, averaged over about 0.1 eV, is 0.51 per eV per atom."]}, "run_times": {"this_calculation": ["VASP, MS2 single point, 4 runs (4 atoms, light settings): from 92 s (432 k-points) to 2.8 min (432 k-points, spin-polarised) on 4 vCPUs (AMD EPYC), summing to 9.0 min.", "The learned potential PET-OMat, finite-difference Hessian to precondition DFT's relaxation, 2 runs (4 atoms): 8 to 9 s each on 4 vCPUs.", "VASP, MS2 relaxation (4 atoms, 7×7×7 k-mesh, 3 steps): 4.6 min on 4 vCPUs (AMD EPYC).", "VASP, MS2 relaxation (4 atoms, 13×13×13 k-mesh, 3 steps): 4.4 min on 16 vCPUs (AMD EPYC).", "VASP, MS2 single point with band energies (4 atoms, 1,024 k-points, bands at 83 k-points): 5.4 min on 4 vCPUs (AMD EPYC).", "Together these used 2.5 vCPU-hours."]}}